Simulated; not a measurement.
{"formula": "SiP2O7", "space_group": "P6_3/m", "property": "point defect", "of": {"defect": "V on Si's site"}, "method": {"name": "r²SCAN supercell at one k-point, searched from several starting structures in PBEsol, relaxed in VASP, given its energies by single points in our DFT code, corrected for its size, and set against HSE06's band edges", "program": "VASP 6.6.1 for the supercells' structures, with our DFT code for their energies, our DFT code for the band edges and the permittivity, and pydefect 0.10.1 for the correction", "known_error": "Twenty-nine levels of Ti to Cu, nearly all in tetrahedral semiconductors, were 0.2 eV from measured ones on average, but both in gaps of over 3.5 eV were 0.8 too high; formation energies were 0.5 eV off for Schottky and Frenkel pairs, nearly all in halides, and a like calculation of neutral oxygen vacancies was 0.8 eV off. All those tests but the oxygen vacancies' had VASP's energies for the supercells, and not our DFT code's. The cells weren't relaxed again in our DFT code, which would usually change the energies only slightly. A capture's relaxation and emission peak are more sensitive to that."}, "notes": ["Charges from +1 to −3 were calculated, in a supercell of 80 atoms whose images lie 9.4 Å apart. There, at one mean-value k-point, away from Γ, VASP relaxed 26 defect structures with PBEsol, and then, with r²SCAN, the best at each charge that the defect held. A relaxation stops, often at its first step in the second functional, once it is predicted to gain under 4 meV more in the first or 8 meV in the second, and that gain is counted. One that runs out of steps may have up to 50 meV left. The size correction (after Kumagai and Oba) uses a static permittivity of 5.6 to 6.1 by axis.", "The remaining notes are on the crystal's structure and ground state.", "A real form can lie above another if it is made at high pressure or temperature. DFT can also misrank two forms, as r²SCAN puts rutile above anatase, and hcp Co above bcc.", "The gap in r²SCAN is typically 20 to 30% too narrow, by our tests."], "structure": {"cell": {"a": 4.718, "c": 12.032}, "sites": [["Si", "2b", 0, 0, 0], ["P", "4f", "1/3", "2/3", 0.12], ["O", "2c", "1/3", "2/3", 0.25], ["O", "12i", 0.0637, 0.3298, 0.086]], "relaxed_in": "r²SCAN", "starting_structure": "a measured one from the Crystallography Open Database"}, "values": {"host_band_gap_eV": 8.19, "stable_charges": [1, 0, -1, -2, -3], "transition_levels": [{"charges": "+1/0", "above_valence_band_eV": 2.2, "below_conduction_band_eV": 5.99}, {"charges": "0/-1", "above_valence_band_eV": 4.0, "below_conduction_band_eV": 4.19}, {"charges": "-1/-2", "above_valence_band_eV": 6.81, "below_conduction_band_eV": 1.37}, {"charges": "-2/-3", "above_valence_band_eV": 7.88, "below_conduction_band_eV": 0.31}], "formation_energy_with_fermi_level_at_valence_band_top_eV": {"+1": -1.79, "0": 0.41, "-1": 4.4, "-2": 11.21, "-3": 19.09}, "formation_energy_with_fermi_level_in_mid_gap_eV": 0.31, "growth_for_these_energies": {"favours_the_defect": "most", "chemical_potentials_from_elements_at_0_K_eV": {"V": -5.22, "Si": -5.94}, "in_equilibrium_with": ["solid VP₂O₇ from Alexandria"]}, "unpaired_electrons": {"+1": 0, "0": 1, "-1": 2, "-2": 3, "-3": null}, "capture_of_a_carrier": {"charge_before": 0, "captures": "electron", "zero_phonon_line_eV": 4.19, "relaxation_energy_eV": 0.97, "mean_phonon_energy_meV": 121, "huang_rhys_factor": 8.0, "classical_barrier_to_nonradiative_capture_eV": 2.68, "emission_peak_if_radiative_eV": 3.22, "emission_width_at_300_K_eV": 0.81}}, "ground_state": {"method": "r²SCAN", "program": "our DFT code", "energy_above_hull_meV_per_atom": 6, "magnetic_order": "none"}, "notes_on_the_results": {"notes": ["Aligned by the mean electrostatic potential, HSE06's valence-band top lies 0.90 eV below r²SCAN's, and its conduction-band bottom 0.32 eV above r²SCAN's, whose gap is 6.96 eV with the supercell's settings. Unless it is said below, a deep level stays put while those edges move, so its depth changes by that edge's shift.", "The formation energies and levels are from single points in our DFT code with r²SCAN, at the same k-point, on the structures that VASP relaxed: the perfect cell's and the defect's at charges of +1, 0, −1, −2 and −3. The elements' energies are our DFT code's too, as the chemical potentials are. The structures, the spins, the orbitals that decide which states count and the relaxation that follows a capture are VASP's. So are r²SCAN's own gap and band edges above, and the energy by which the perfect crystal traps a carrier, which therefore compares only roughly with the energies here.", "At a charge of +1, it has 6 O at 1.85 Å, where Si had 6 O at 1.77 Å. At a charge of 0, with one unpaired electron and 95% of the atoms' spin on one V, it has 6 O at 1.90 Å, where Si had 6 O at 1.77 Å. At a charge of −1, with two unpaired electrons and 98% of the atoms' spin on one V, it has 6 O at 1.97 Å, where Si had 6 O at 1.77 Å. At a charge of −2, with three unpaired electrons and 99% of the atoms' spin on one V, it has 6 O at 2.07 Å, where Si had 6 O at 1.77 Å. At a charge of −3, with two unpaired electrons and 77% of the atoms' spin on one V, it has 6 O at 2.10 Å, where Si had 6 O at 1.77 Å.", "At a charge of 0 the defect can capture an electron from the conduction-band bottom, which frees 4.19 eV. The atoms then move, by 1.3 amu^½ Å in mass-weighted distance, and give 0.97 eV to phonons, so the emission peaks at 3.22 eV. Of that relaxation, 0.41 eV is the correction for the cell's size, mostly for the ions' polarisation beyond it. The motion and its forces are only those within the cell. By the forces that set off that motion, the phonons' mean energy is 121 meV, and so the Huang–Rhys factor is 8.0. That makes the band 0.81 eV wide at half its height in the cold, and 0.81 eV at 300 K. The two states' parabolas cross 2.7 eV up, which is the classical barrier to capture without light. Any error in HSE06's gap passes into these energies. Stiff modes rule the phonons' mean energy, so the Huang–Rhys factor is a lower bound. This isn't the light of a transition within V's own d or f shells, which wasn't calculated. The electron is taken from its band's edge, though by this method it first traps itself in this crystal, by 1.65 eV, which would lower the zero-phonon line by as much. In our tests in GaN, this method's emission peaks were 0.15 to 0.9 eV too low.", "At a charge of −3 at least one starting structure didn't settle, or rearranged the whole cell, and is left out. Where V has a partly filled d or f shell, its levels are less sure, since r²SCAN misplaces such a shell. The spin isn't settled, since with four unpaired electrons the charge of −3 lies only about 0.10 eV higher than with two.", "O₂ is taken as no richer than at 1000 K and 1 bar, and all else is at 0 K. With the Fermi level less than 1.79 eV above the valence-band top, or less than 3.79 eV below the conduction-band bottom, its energy is below zero, so it would form until it had pushed the Fermi level back.", "The size correction reaches 2.2 eV, so the energy at a charge of −2 and −3 is less sure. The level (−2/−3) lies inside r²SCAN's own conduction band, and would leave the gap if it moved with that edge to HSE06's. By this method, the last electron at a charge of −2 and −3 is bound hardly more deeply, if at all, than one that traps itself in the perfect crystal, which gains 1.65 eV with its self-interaction avoided. So it may belong or pass to the host, and those charges may not be stable. Only the nearest neighbours are listed, so longer bonds may be left out. HSE06 often makes so wide a gap too narrow, by a few tenths of an eV or, in the widest, by over 2 eV, so levels may lie further from one edge or both than is given, and one just inside the true gap may be missed. The edges' error also passes into the formation energies of charged states, and of those with a shallow or localised carrier.", "The remaining notes are on the crystal's structure and ground state.", "The crystal's relaxation began in space group P6_3 with 20 atoms in the primitive cell, and ended within 0.03 Å of the higher symmetry of space group P6_3/m.", "The crystal lies 6 meV per atom above another structure of this formula, a measured one (COD 8103663) in space group P2_1/c."]}, "run_times": {"this_property": ["Our DFT code, r²SCAN single point (20 atoms, 50 k-points): 8 s on 4 vCPUs (AMD EPYC).", "Our DFT code, HSE06 single point with band energies (20 atoms, 32 k-points, bands at 1 k-point): 27 s on 16 vCPUs (AMD EPYC).", "Our DFT code, r²SCAN single point with band energies (20 atoms, 108 k-points, bands at 4 k-points): 10 s on 4 vCPUs (AMD EPYC).", "Our DFT code, r²SCAN DFPT Γ-point phonons, permittivity and Born charges with their ground state (20 atoms, 50 k-points, further k-points of its own for the field's response): 24 s on 16 vCPUs (AMD EPYC).", "pydefect, finite-size charge corrections, 29 runs: 2 to 3 s each on 4 vCPUs, summing to 74 s.", "Our DFT code, r²SCAN single point, 6 runs (80 atoms, 1 k-point): from 10 s to 1.9 min (spin-polarised, charged cell) on 4 vCPUs (Intel Xeon), summing to 7.4 min.", "Its runs, timed or not, include those on the perfect crystal, and any on an element, but not those behind its hull of competing phases."]}}